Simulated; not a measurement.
{"material": "Nb₃Sn on CdS(000-1)", "family": "metallic compounds on III–V and II–VI semiconductors", "design": {"semiconductor": "CdS", "face": "(000-1)", "contact": "Nb3Sn"}, "name": "Nb₃Sn on CdS(000-1)", "semiconductor": "CdS", "semiconductor_face": "(000-1)", "contact": "Nb3Sn", "contact_structure": "relaxed from COD 1523423", "contact_space_group": "Pm-3n", "spin": "none, so any magnetic order is left out", "terminating_element": null, "segregated_element": null, "method": "Periodic cells of alternating semiconductor and contact, each with two interfaces and its own orientation of the contact, which takes the strain. The learned potential PET-MAD chose each cell's endings and arrangement. Our DFT code then relaxed all but the semiconductor's middle in r²SCAN (PAW, 480 eV). A barrier joins r²SCAN's Fermi level to the bulk's HSE06 band edges through the electrostatic potential in that middle, with spin–orbit coupling in the valence edge. It is the named face's, and the interface energy is the mean of that face's and the opposite one's. The interface energy is against the bulk semiconductor and the strained contact, whose strain energy is the learned potential's, at the chemical potentials given, which are in the middle of any range that is left free, and against the pure element for any added atoms. That with no reservoir has each cell at the potentials that favour it least, of those that the two crystals allow. A relaxation has settled once its forces are under 0.12 eV/Å and the next step promises under 0.03 eV, or once they are under 0.35 eV/Å and two steps have gained under 0.03 eV.", "check_against_measurements": {"summary": "This method failed its comparison with measurements on such contacts. Against 47 published barriers of cleanly laid contacts on III–V crystals, nearly all pure metals and two on an antimony-covered face, it was 0.30 eV off (root mean square), and 0.19 eV too low on average. The difference between two contacts on one crystal was 0.22 eV off, which is worse than the 0.17 eV of predicting none, though the difference between two semiconductors under one metal did beat that. These compounds, the ordered alloys and interface energies are unchecked. So these values are this method's, and aren't known to be a real contact's.", "properties": {}}, "notes": ["on this polar face the barrier is rough, as the potential's slope in the semiconductor's middle is followed in a straight line to the face", "every interface is clean and at 0 K; the search lets the outer 3 to 4 Å of each crystal mix, which for a reactive metal can take up most or all of the contact, as that may be only 11 Å thick", "the search is short and can miss the lowest arrangement, and the barriers have no image lowering or band bending", "the k-mesh is shifted to leave out the zone's centre, so states at a band's very edge aren't sampled; a negative barrier means that the Fermi level lies in the band, and its size is rough", "VASP supplied the band edges' small steps from the k-mesh to the true extrema, and the spin–orbit shift", "the search could add or remove outer atoms, so the element that meets the contact needn't be the one that usually ends this face", "the comparison with measurements above has no II–VI crystal; in a separate one, electron barriers on ZnS, ZnTe and CdTe were nearly 0.4 eV too low"], "caution": "Some of these results are doubtful; see the notes after them.", "electron_barrier_eV": 0.98, "hole_barrier_eV": 1.18, "hse06_band_gap_eV": 2.16, "interface_energy_J_per_m2": -0.25, "interface_energy_with_no_reservoir_J_per_m2": 0.71, "values_are": "means over the cells", "cells_without_a_result": 0, "barrier_standard_error_eV": 0.14, "barrier_standard_error_is": "from the 0.14 eV by which such a contact's cells usually scatter", "chemical_potentials_against_the_elements_eV": {"Cd": -0.81, "S": -0.81, "Nb": -0.17, "Sn": -0.51}, "cells": [{"contact_face": "(111)", "contact_strains_percent": [-3.7, -3.7], "area_angstrom2": 45.2, "formula": "Cd20Nb24S26Sn7", "electron_barrier_eV": 0.98, "hole_barrier_eV": 1.18, "interface_energy_J_per_m2": -0.25, "rough_electron_barrier_at_the_opposite_face_eV": -0.25, "k_mesh": [4, 4, 1], "largest_force_eV_per_angstrom": 0.069, "relaxation_settled": true, "thickest_mixed_layer_angstrom": 0.4, "contact_atoms": 31, "contact_atoms_over_3.6_angstrom_from_the_semiconductors": 17, "structure_from_the_learned_potential": {"lattice_angstrom": [[6.256, 3.612, 0.0], [-6.256, 3.612, 0.0], [-1.405, -1.805, 37.692]], "species": ["Nb", "Nb", "Nb", "Sn", "Nb", "Nb", "Nb", "Sn", "Nb", "Nb", "Nb", "S", "S", "S", "S", "Cd", "Cd", "Cd", "S", "S", "S", "Cd", "Cd", "Cd", "S", "S", "S", "Cd", "Cd", "Cd", "S", "S", "S", "Cd", "Cd", "Cd", "S", "S", "S", "Cd", "Cd", "Cd", "S", "S", "S", "Cd", "Cd", "Cd", "S", "S", "S", "Cd", "Cd", "S", "S", "S", "Nb", "S", "Nb", "Nb", "Sn", "Nb", "Nb", "Nb", "Sn", "Nb", "Nb", "Nb", "Sn", "Nb", "Nb", "Nb", "Sn", "Nb", "Nb", "Nb", "Sn"], "cartesian_positions_angstrom": [[2.56, 1.491, -15.733], [4.153, 4.237, -15.722], [-0.521, 5.1, -15.724], [-0.021, 2.407, -14.772], [-2.678, 3.223, -14.082], [-5.66, 3.309, -14.076], [2.016, 4.296, -14.076], [-2.109, 6.016, -13.61], [-1.589, 1.367, -12.381], [-0.13, 4.295, -12.38], [1.667, 1.559, -12.377], [2.416, 4.008, -11.587], [-2.621, 3.71, -11.592], [0.151, 6.722, -11.584], [-0.018, 2.409, -10.768], [-2.06, 3.563, -8.857], [0.043, 0.051, -8.85], [2.035, 3.63, -8.849], [-0.022, 4.863, -8.079], [-4.113, 4.825, -8.081], [4.152, 4.777, -8.076], [-4.17, 4.816, -5.5], [-2.085, 1.204, -5.5], [0.0, 4.816, -5.5], [-2.085, 3.612, -4.666], [0.0, 0.0, -4.666], [2.085, 3.612, -4.666], [-2.085, 3.612, -2.112], [0.0, 0.0, -2.112], [2.085, 3.612, -2.112], [-4.17, 4.816, -1.277], [-2.085, 1.204, -1.277], [0.0, 4.816, -1.277], [-4.17, 4.816, 1.277], [-2.085, 1.204, 1.277], [0.0, 4.816, 1.277], [-2.085, 3.612, 2.112], [0.0, 0.0, 2.112], [2.085, 3.612, 2.112], [-2.085, 3.612, 4.666], [0.0, 0.0, 4.666], [2.085, 3.612, 4.666], [-4.17, 4.816, 5.5], [-2.085, 1.204, 5.5], [0.0, 4.816, 5.5], [-1.866, 1.184, 8.018], [-4.256, 4.626, 8.058], [-0.072, 4.914, 8.065], [2.121, 3.572, 8.503], [-2.1, 3.582, 8.991], [0.008, 7.178, 9.131], [2.329, 4.29, 10.763], [-2.564, 3.046, 11.463], [0.088, 3.667, 12.165], [0.462, 6.759, 12.974], [3.002, 2.476, 13.006], [2.086, 4.936, 13.489], [-1.663, 1.223, 13.949], [-1.058, 4.949, 13.967], [0.7, 2.138, 13.993], [-3.539, 3.932, 14.983], [-0.051, 6.891, 15.482], [3.286, 3.27, 15.466], [-1.355, 2.464, 15.925], [0.729, 4.249, 16.301], [1.192, 1.468, 17.168], [-1.997, 5.1, 17.182], [-3.524, 2.366, 17.37], [4.833, 4.158, 18.042], [-0.866, 3.312, 18.812], [0.639, 5.973, 18.815], [2.167, 3.33, 18.797], [-3.508, 4.226, 19.623], [0.095, 1.488, 20.44], [-1.414, 6.068, 20.44], [3.296, 5.078, 20.434], [0.66, 4.209, 21.192]]}, "structure_relaxed_in_r2scan": {"lattice_angstrom": [[6.256, 3.612, 0.0], [-6.256, 3.612, 0.0], [-1.44, -1.821, 37.706]], "species": ["Nb", "Nb", "Nb", "Sn", "Nb", "Nb", "Nb", "Sn", "Nb", "Nb", "Nb", "S", "S", "S", "S", "Cd", "Cd", "Cd", "S", "S", "S", "Cd", "Cd", "Cd", "S", "S", "S", "Cd", "Cd", "Cd", "S", "S", "S", "Cd", "Cd", "Cd", "S", "S", "S", "Cd", "Cd", "Cd", "S", "S", "S", "Cd", "Cd", "Cd", "S", "S", "S", "Cd", "Cd", "S", "S", "S", "Nb", "S", "Nb", "Nb", "Sn", "Nb", "Nb", "Nb", "Sn", "Nb", "Nb", "Nb", "Sn", "Nb", "Nb", "Nb", "Sn", "Nb", "Nb", "Nb", "Sn"], "cartesian_positions_angstrom": [[2.557, 1.496, -15.685], [4.159, 4.243, -15.688], [-0.499, 5.092, -15.634], [-0.012, 2.403, -14.789], [-2.643, 3.24, -14.106], [-5.653, 3.309, -14.126], [2.021, 4.313, -14.131], [-2.111, 6.036, -13.548], [-1.516, 1.445, -12.366], [-0.095, 4.199, -12.371], [1.577, 1.604, -12.369], [2.43, 3.99, -11.605], [-2.599, 3.736, -11.611], [0.142, 6.744, -11.614], [-0.014, 2.42, -10.645], [-2.058, 3.55, -8.883], [0.031, 0.058, -8.884], [2.011, 3.614, -8.888], [-0.031, 4.878, -8.06], [-4.111, 4.809, -8.063], [4.127, 4.762, -8.062], [-4.17, 4.816, -5.5], [-2.085, 1.204, -5.5], [0.0, 4.816, -5.5], [-2.085, 3.612, -4.666], [0.0, 0.0, -4.666], [2.085, 3.612, -4.666], [-2.085, 3.612, -2.112], [0.0, 0.0, -2.112], [2.085, 3.612, -2.112], [-4.17, 4.816, -1.277], [-2.085, 1.204, -1.277], [0.0, 4.816, -1.277], [-4.17, 4.816, 1.277], [-2.085, 1.204, 1.277], [0.0, 4.816, 1.277], [-2.085, 3.612, 2.112], [0.0, 0.0, 2.112], [2.085, 3.612, 2.112], [-2.085, 3.612, 4.666], [0.0, 0.0, 4.666], [2.085, 3.612, 4.666], [-4.17, 4.816, 5.5], [-2.085, 1.204, 5.5], [0.0, 4.816, 5.5], [-1.897, 1.201, 8.031], [-4.261, 4.639, 8.076], [-0.098, 4.92, 8.068], [2.098, 3.586, 8.505], [-2.111, 3.594, 9.0], [-0.01, 7.189, 9.12], [2.304, 4.381, 10.763], [-2.533, 3.058, 11.524], [0.121, 3.615, 12.141], [0.537, 6.715, 13.058], [3.028, 2.463, 13.087], [2.099, 4.88, 13.55], [-1.59, 1.169, 13.988], [-0.999, 4.926, 13.969], [0.72, 2.237, 14.067], [-3.52, 3.984, 15.03], [-0.028, 6.871, 15.54], [3.324, 3.285, 15.568], [-1.377, 2.43, 15.959], [0.723, 4.238, 16.358], [1.183, 1.486, 17.162], [-1.983, 5.085, 17.234], [-3.537, 2.384, 17.385], [4.834, 4.152, 18.082], [-0.891, 3.294, 18.838], [0.643, 5.942, 18.842], [2.161, 3.307, 18.874], [-3.528, 4.219, 19.665], [0.082, 1.494, 20.471], [-1.442, 6.074, 20.457], [3.272, 5.079, 20.428], [0.638, 4.212, 21.201]]}}], "notes_on_the_results": {"notes": ["in cell 1 the two interfaces together are rich in the semiconductor's anions, as the search could choose among a face's endings and add atoms; a real contact with fewer to draw on could have another barrier", "a negative interface energy may mean that the two crystals gain by reacting, or may come from where a free chemical potential was put in its range. The barrier is that of the arrangements found, and another search could give a different one", "the search could add or remove atoms at the chemical potentials given, as if from a reservoir, and the interface energy includes what that gained; had the two crystals been their only source, with pure elements left over, the same cells would give 0.71 J/m², or less if those elements reacted in turn", "the calculated gap is 0.2 to 0.4 eV narrower than the measured one"]}, "run_times": ["structure search with the learned potential PET-MAD (77 atoms): 599 s on 16 vCPUs (AMD EPYC).", "r²SCAN relaxation in our DFT code (77 atoms): 98 s on 16 vCPUs (AMD EPYC).", "r²SCAN single point in our DFT code (77 atoms): 159 s on 16 vCPUs (AMD EPYC)."]}